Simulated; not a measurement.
{"formula": "Cu2MnO4", "space_group": "Fdd2", "property": "orbital make-up of the electronic states", "method": {"name": "r²SCAN+U (U = 3 eV on Cu and 1.7 eV on Mn), with Löwdin's projections of the states", "program": "our DFT code", "known_error": "In our tests on eleven compounds of Cr to Ni, VASP's U, which acts on other orbitals than our DFT code's, gave the d states 1 to 9 points more of the valence edge, in one made the lowest empty state another band's, and moved the d states' centre up by up to 0.4 eV and the anion's p down by up to 0.6 in the five where those were compared, while another choice of orbitals often changes a share by 10 to 60% of itself."}, "notes": ["Our DFT code projects the states on free atoms' orbitals, made orthogonal by Löwdin's method, and our own script averages over energy, so counts and shares are approximate.", "A shell's centre is the mean energy of the middle 80% of its filled states, over all its element's atoms, and its marks are the means around their 10% and 90% points. Its count includes its share of the bonds, so a formally empty shell has one too.", "What a shell has below the lowest energy that is counted, as in the 2s bands of N, O and F, is left out, so its count can be short.", "Energies are from the valence-band top, and states are counted down to −12 eV. A shell may have gaps between its marks, so its centre is a mean and needn't be a level. Weight in a distant band can pull a mark far out, and the centre too.", "The U lowers the filled states of the shell that it acts on and raises the empty ones, so these figures depend on its size.", "The shares of the highest filled and the lowest empty state are means over any states that are degenerate with them. Those within 0.3 eV can differ, since a flatter band nearby can outweigh that state.", "The rest of the states lies in shells that aren't named, such as most elements' outer s, or in no orbital, as between the atoms. Most metals' empty p shells aren't projected on, so their neighbours' counts and shares take in part of that weight.", "The remaining notes are on the crystal's structure and ground state.", "In our tests on ten oxides and oxychlorides of divalent Cu, the gap in r²SCAN with a U missed measured ones by 0.4 eV on average, and was from 1.0 too narrow to 0.4 too wide.", "r²SCAN+U can choose the wrong magnetic order, or give one to a crystal that really has none.", "Where Cu is beyond divalent, the gap and the moments can be false: r²SCAN with a U gave both to LaCuO₃, whose films are paramagnetic metals (Wang et al., arXiv:2504.07369, 2025).", "With a U, an order of the d orbitals can distort a crystal far more than it really does."], "caution": "The crystal's structure or ground state is in some doubt; see the notes after the results.", "structure": {"cell": {"a": 6.186, "b": 9.068, "c": 11.071}, "sites": [["Cu", "8a", 0, 0, 0], ["Cu", "8a", 0, 0, 0.2487], ["Mn", "8a", 0, 0, 0.6227], ["O", "16b", 0.0428, 0.2113, 0.996], ["O", "16b", 0.0475, 0.3003, 0.7517]], "relaxed_in": "r²SCAN+U (U = 3 eV on Cu and 1.7 eV on Mn)", "starting_structure": "a calculated one from the Open Quantum Materials Database"}, "values": {"filled_shells": {"Cu 3d": {"electrons_per_atom": 9.1, "centre_eV": -4.25, "lower_mark_eV": -6.3, "upper_mark_eV": -2.1}, "Mn 3d": {"electrons_per_atom": 4.9, "centre_eV": -3.75, "lower_mark_eV": -6.0, "upper_mark_eV": -1.4}, "O 2p": {"electrons_per_atom": 5.0, "centre_eV": -3.41, "lower_mark_eV": -6.3, "upper_mark_eV": -1.0}}, "shares_within_0.3_eV_of_the_valence_band_top_percent": {"O 2p": 65, "Cu 3d": 24, "Mn 3d": 6, "the rest": 5}, "shares_within_0.3_eV_of_the_conduction_band_bottom_percent": {"O 2p": 50, "Cu 3d": 34, "Mn 3d": 9, "the rest": 6}, "shares_of_the_highest_filled_state_percent": {"O 2p": 69, "Cu 3d": 22, "Mn 3d": 5, "the rest": 4}, "shares_of_the_lowest_empty_state_percent": {"O 2p": 49, "Cu 3d": 38, "Mn 3d": 6, "the rest": 8}}, "ground_state": {"method": "r²SCAN+U", "program": "our DFT code", "energy_above_hull_meV_per_atom": 210, "magnetic_order": "antiferromagnetic", "kind_of_order_is_decided_in_this_method": false}, "notes_on_the_results": {"notes": ["The remaining notes are on the crystal's structure and ground state.", "The crystal's relaxation began in space group Fddd with 14 atoms in the primitive cell, and didn't keep that symmetry.", "Against the structure on which the magnetic orders were first compared, the lowest one's relaxation shifts atoms by up to 0.07 Å.", "The electrons with a U may settle in several states, and this is the lowest that a search found in this cell."]}, "run_times": {"this_property": ["Our DFT code, r²SCAN+U single point with density of states (14 atoms, 7×7×7 k-mesh, 12×12×12 k-mesh for the density of states, spin-polarised): 3.2 min on 16 vCPUs (AMD EPYC)."]}}